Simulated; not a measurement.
{"formula": "Y4Ag3Au", "space_group": "P4/mmm", "property": "surface energy and work function", "of": {"face": "(0 0 1)", "terminations": ["Ag, with Y at 1.82 Å, Ag at 3.62 Å, Y at 5.48 Å and Au at 7.23 Å beneath it as cut", "Y, with Ag at 1.80 Å, Y at 3.65 Å and Au at 5.41 Å beneath it as cut"]}, "method": {"name": "r²SCAN on a slab", "program": "dft", "known_error": "In our r²SCAN tests, work functions were 0.2 eV too low on average and up to 0.7 (37 faces of 16 crystals), and five elements' mean surface energies within 21% of measurement; compounds' are untested."}, "notes": ["The surface stress is rough: in our test on one face of a metal, it went from 0.8 to 1.9 N/m with the mesh and the thickness.", "The cut breaks 30.6 Y–Ag (3.14 Å), 7.7 Ag–Ag (3.62 Å) and 7.7 Y–Y (3.65 Å) bonds per nm², for the two new faces together.", "The slab's two sides differ, so its energy and stress are their means, and any pair of numbers is in the order of the terminations.", "The slab is bare and stoichiometric. A learned potential (PET-OMat) chose its cut and starting positions, from which r²SCAN relaxed it, with its middle held. A reconstruction may have been missed, and no other thickness was tried.", "The values leave out spin–orbit coupling."], "structure": {"cell": {"a": 3.614, "c": 14.469}, "sites": [["Y", "2g", 0, 0, 0.126], ["Y", "2g", 0, 0, 0.3786], ["Ag", "1c", 0.5, 0.5, 0], ["Ag", "2h", 0.5, 0.5, 0.2504], ["Au", "1d", 0.5, 0.5, 0.5]], "relaxed_in": "r²SCAN", "starting_structure": "a calculated one from the Alexandria database", "slab": {"atoms": 8, "thickness_A": 14.5, "surface_cell": {"a": 3.61, "b": 3.61, "gamma": 90.0}}}, "values": {"mean_surface_energy_J_per_m2": 1.27, "work_function_eV": [3.98, 3.28], "mean_tensile_surface_stress_averaged_over_directions_N_per_m": 0.7, "outer_atoms_move_out_from_slab_middle_A": [{"Ag": -0.1}, {"Y": -0.11}]}, "ground_state": {"method": "r²SCAN", "program": "dft", "energy_above_hull_meV_per_atom": 6, "magnetic_order": "none"}, "notes_on_the_results": {"notes": ["Another cut of this face gives 1.23 J/m², as the mean of its two sides."]}, "run_times": {"this_property": ["The learned potential PET-OMat, first guess at the structure, which DFT may not use (8 atoms): 7 s on 4 vCPUs (Intel Xeon).", "The learned potential PET-OMat, screening and relaxations of candidate slabs, 3 runs (at most 112 atoms): from 17 s (1 face) to 2.5 min (15 faces) on 16 vCPUs (Intel Xeon), summing to 3.3 min.", "r²SCAN relaxation in a fixed cell, 4 runs (cell with vacuum): from 35 s (24 atoms, 30 k-points, 5 steps) to 76 s (40 atoms, 20 k-points, 4 steps) on 16 vCPUs, summing to 3.8 min.", "r²SCAN relaxation in a fixed cell, 2 runs (8 atoms, 100 k-points, cell with vacuum): 30 s (3 steps) and 36 s (4 steps) on 4 vCPUs (AMD EPYC).", "r²SCAN single point, 5 runs: from 29 s to 40 s (both of those: 24 atoms, 60 k-points, cell with vacuum) on 16 vCPUs (AMD EPYC), summing to 3.0 min.", "r²SCAN single point, 4 runs (8 atoms): from 25 s (1,125 k-points) to 48 s (1,080 k-points) on 4 vCPUs (Intel Xeon), summing to 2.2 min.", "Together these used 2.9 vCPU-hours.", "These runs were for 6 cuts of its faces together."]}}